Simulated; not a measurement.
{"formula": "C12H19Cl2N3OPd", "space_group": "P-1", "property": "relaxed structure and formation energy", "method": {"name": "r²SCAN+rVV10", "program": "dft", "known_error": "On molecular and organic crystals with hydrogen in our tests, none with a Hubbard U, it put 14 formation energies 0.1 eV per atom below their measured enthalpies, and made volumes 5% too small, on average. Its competing phases and elements may have used any of our builds. Put on one zero, their energies agreed within 0.13 meV per atom in nine of ten, but about one magnetic run in fifty ended in another state."}, "notes": ["The hull is built from a list of measured and predicted phases of these elements, in the same method. Most of those were relaxed by a learned potential and then loosely by DFT, which in a few left the potential's cell as it was.", "In our tests the cohesive energies of 22 transition metals missed by 0.4 eV per atom on average, and a compound carries its elements' errors in proportion.", "The formation energy leaves out zero-point energy, which matters with so much hydrogen.", "The cohesive energy is relative to free atoms, and not to free molecules.", "An organic compound can lie far above the hull and still keep, since its bonds change only over high barriers.", "The groups are judged by their atoms' distances, and leave out bonds to metals.", "A label such as N1 counts that element's sites, in the structure's order.", "The formation energy is relative to N₂ molecules, H₂ molecules, fcc Pd (ferromagnetic in r²SCAN+rVV10, unlike the real metal; the moments lower that metal by about 10 meV per Pd atom), graphite, O₂ molecules and Cl₂ molecules.", "Our list of phases has no other structure of this formula, so none was compared.", "In a crystal of molecules, the gap in r²SCAN+rVV10 was typically 35 to 45% narrower than by G₀W₀ in our tests."], "structure": {"cell": {"a": 8.693, "b": 8.842, "c": 11.066, "alpha": 69.69, "beta": 79.36, "gamma": 69.45}, "sites": [["N", "2i", 0.0028, 0.1793, 0.106], ["N", "2i", 0.1601, 0.6006, 0.0186], ["N", "2i", 0.4683, 0.2532, 0.3657], ["H", "2i", -0.0342, 0.2667, 0.3165], ["H", "2i", 0.0174, 0.4624, 0.8254], ["H", "2i", 0.043, 0.9825, 0.7177], ["H", "2i", 0.0824, 0.8494, 0.1333], ["H", "2i", 0.1309, 0.693, 0.3645], ["H", "2i", 0.1276, 0.2677, 0.5156], ["H", "2i", 0.1275, 0.9082, 0.4756], ["H", "2i", 0.206, 0.3988, 0.5649], ["H", "2i", 0.2279, 0.1766, 0.9833], ["H", "2i", 0.2655, 0.9014, 0.1111], ["H", "2i", 0.2776, 0.1051, 0.2264], ["H", "2i", 0.2691, 0.3803, 0.1596], ["H", "2i", 0.3077, 0.6179, 0.2687], ["H", "2i", 0.2745, 0.1749, 0.6365], ["H", "2i", 0.3059, 0.967, 0.46], ["H", "2i", 0.364, 0.3937, 1.0009], ["H", "2i", 0.3936, 0.5152, 0.0885], ["H", "2i", 0.3809, 0.6686, 0.4562], ["H", "2i", 0.4424, 0.7984, 0.3076], ["Pd", "2i", 0.3392, 0.7381, 0.7736], ["C", "2i", 0.0052, 0.6229, 0.0815], ["C", "2i", 0.0666, 0.0368, 0.2195], ["C", "2i", 0.098, 0.2387, 0.9969], ["C", "2i", 0.1637, 0.8771, 0.1815], ["C", "2i", 0.1557, 0.7214, 0.9035], ["C", "2i", 0.1703, 0.0817, 0.2909], ["C", "2i", 0.2326, 0.7285, 0.299], ["C", "2i", 0.2346, 0.2773, 0.5471], ["C", "2i", 0.233, 0.9324, 0.4093], ["C", "2i", 0.3062, 0.4641, 0.0697], ["C", "2i", 0.335, 0.7743, 0.3708], ["C", "2i", 0.3645, 0.264, 0.4464], ["O", "2i", 0.0833, 0.2335, 0.3248], ["Cl", "2i", 0.2972, 0.5294, 0.7146], ["Cl", "2i", 0.3783, 0.9401, 0.8421]], "relaxed_in": "r²SCAN+rVV10", "before_relaxation": {"source": "a measured one from the Crystallography Open Database", "space_group": "P-1", "cell": {"a": 8.979, "b": 9.159, "c": 11.27, "alpha": 69.97, "beta": 77.72, "gamma": 68.14}, "sites": [["N", "2i", 0.0055, 0.1828, 0.1071], ["N", "2i", 0.1543, 0.6058, 0.0132], ["N", "2i", 0.4763, 0.2633, 0.3695], ["H", "2i", 0.015, 0.22, 0.326], ["H", "2i", 0.0245, 0.4302, 0.8412], ["H", "2i", 0.0246, 0.9687, 0.7198], ["H", "2i", 0.0699, 0.8612, 0.1514], ["H", "2i", 0.1345, 0.7198, 0.3586], ["H", "2i", 0.158, 0.2474, 0.5245], ["H", "2i", 0.1576, 0.9206, 0.4555], ["H", "2i", 0.2042, 0.3713, 0.5653], ["H", "2i", 0.2068, 0.1913, 0.9783], ["H", "2i", 0.233, 0.8996, 0.1134], ["H", "2i", 0.2696, 0.099, 0.2176], ["H", "2i", 0.271, 0.3957, 0.1354], ["H", "2i", 0.2794, 0.6456, 0.2675], ["H", "2i", 0.2826, 0.1815, 0.6247], ["H", "2i", 0.3188, 0.961, 0.4283], ["H", "2i", 0.3541, 0.418, 0.9962], ["H", "2i", 0.3703, 0.5175, 0.0789], ["H", "2i", 0.3727, 0.6908, 0.428], ["H", "2i", 0.4259, 0.794, 0.2933], ["Pd", "2i", 0.3296, 0.731, 0.7695], ["C", "2i", 0.0031, 0.6317, 0.0782], ["C", "2i", 0.0678, 0.0444, 0.2182], ["C", "2i", 0.0965, 0.2373, 0.9969], ["C", "2i", 0.1485, 0.886, 0.1818], ["C", "2i", 0.1491, 0.7191, 0.8994], ["C", "2i", 0.1787, 0.0828, 0.2802], ["C", "2i", 0.2208, 0.743, 0.2951], ["C", "2i", 0.2437, 0.2663, 0.5491], ["C", "2i", 0.2456, 0.9372, 0.3913], ["C", "2i", 0.2999, 0.4728, 0.0599], ["C", "2i", 0.3337, 0.781, 0.3538], ["C", "2i", 0.3748, 0.2644, 0.4473], ["O", "2i", 0.1018, 0.2284, 0.3179], ["Cl", "2i", 0.277, 0.5469, 0.7014], ["Cl", "2i", 0.3735, 0.9144, 0.844]]}}, "values": {"formation_energy_eV_per_atom": -0.206, "energy_above_hull_meV_per_atom": 192, "cohesive_energy_eV_per_atom": 4.45, "band_gap_eV": 2.95, "gap_is_direct": false, "least_direct_gap_eV": 3.0, "density_g_per_cm3": 1.78, "volume_Å3_per_atom": 9.8, "magnetic_order": "none", "covalent_groups_of_non_metals_per_formula_unit": {"C10H16N2O": 1, "C2H3N": 1}, "dimensions_of_bonding": 0, "is_polar": false, "nearest_neighbours_Å": {"H–O": 0.97, "H–C": 1.08, "N–C": 1.15, "Pd–C": 1.95, "Pd–Cl": 2.31}, "neighbours": {"N1 and N2": "3 C at 1.35 to 1.46 Å", "N3": "1 C at 1.15 Å and 1 Pd at 2.06 Å (C–N–Pd 172°)", "H1": "1 O at 0.97 Å, facing 1 Cl at 2.36 Å (O–H···Cl 152°)", "H2, H3, H4, H5, H6, H7, H8, H9, H10, H11, H12, H13, H14, H15, H16, H17, H18 and H19": "1 C at 1.08 to 1.10 Å", "Pd": "1 C at 1.95 Å, 1 N at 2.06 Å (C–Pd–N 177°) and 2 Cl at 2.31 and 2.32 Å [PdCNCl₂ square]", "C1 and C3": "1 H at 1.08 Å, 1 C at 1.35 Å and 1 N at 1.38 Å (C–C–N 107°)", "C2": "1 H at 1.10 Å, 1 N at 1.46 Å and 2 C at 1.53 Å", "C4, C7, C9 and C11": "2 H at 1.09 to 1.10 Å (107° apart) and 2 C at 1.52 to 1.53 Å (C–C–C 110 to 111°)", "C5": "2 N at 1.35 Å (106° apart) and 1 Pd at 1.95 Å", "C6": "1 H at 1.10 Å, 1 O at 1.43 Å and 2 C at 1.52 and 1.53 Å", "C8": "3 H (2 at 1.09 and 1 at 1.10 Å) and 1 C at 1.44 Å", "C10": "3 H at 1.09 Å and 1 N at 1.45 Å", "C12": "1 N at 1.15 Å and 1 C at 1.44 Å (N–C–C 180°)", "O": "1 H at 0.97 Å and 1 C at 1.43 Å", "Cl1 and Cl2": "1 Pd at 2.31 to 2.32 Å"}, "lowest_mixture_of_other_formulas": [{"formula": "NH4Cl", "space_group": "P-43m", "share_of_atoms": 0.316, "formation_energy_eV_per_atom": -0.706, "structure_is_from": "the Materials Project"}, {"formula": "C", "share_of_atoms": 0.276}, {"formula": "CH4", "space_group": "I-43m", "share_of_atoms": 0.197, "formation_energy_eV_per_atom": -0.258, "structure_is_from": "the Materials Project"}, {"formula": "NH3·H2O", "space_group": "Pbca", "share_of_atoms": 0.184, "formation_energy_eV_per_atom": -0.675}, {"formula": "Pd", "share_of_atoms": 0.026}], "energy_above_that_mixture_meV_per_atom": 192}, "measured": ["Measured at 295 K: a = 8.979 Å, b = 9.159 Å, c = 11.270 Å, α = 69.97°, β = 77.72° and γ = 68.14° (Mariconda et al., New Journal of Chemistry, 2014; COD 7053859). The relaxed volume is 7.4% smaller. In the measured cell, the relaxed fractional coordinates put every atom but H within 0.25 Å of its measured place, and every H within 0.49 Å. A measured place of H is often rough, above all where it was found with X-rays, which hardly see H and put it too near the atom that it is bonded to. One C atom's nearest N in the measured crystal lies at 1.12 Å, and in the relaxed one those two lie 1.15 Å apart. Either the calculation or the measurement may be at fault, since published coordinates are often much less sure than the cell."], "notes_on_the_results": {"notes": ["DFT reaches this structure both by itself and after a learned potential has taken the relaxation's first steps. No distortion of lower symmetry was looked for, except any that an order of spins or orbitals brings, so the crystal may be unstable against one.", "Its volume ends 7% smaller than in the measured structure from which it began. The calculation leaves out thermal and zero-point expansion.", "The strongest bonds, judged by their lengths, form separate PdC₁₂ON₃H₁₉Cl₂ groups, and the shortest contact between those is H–H at 2.26 Å. Between atoms other than H it is C–O at 3.13 Å.", "No moments survive from a start with parallel spins.", "The band gap is indirect, from the zone-boundary point k = (0.5, 0.5, 0.5) to the zone-boundary point k = (0.5, 0, 0.5). The least direct gap lies at a point near k = (0.45, 0.06, 0.48). Here k is in the reciprocal axes of the conventional cell."]}, "run_times": {"relaxation_and_ground_state": ["The learned potential PET-MAD, first guess at the structure, which DFT may not use (76 atoms): 48 s on 4 vCPUs (AMD EPYC).", "r²SCAN+rVV10 single point, 2 runs (76 atoms, 12 k-points, spin-polarised): 15 to 35 s each on 16 vCPUs.", "r²SCAN+rVV10 relaxation, 5 runs (76 atoms): from 11 s (18 k-points, 2 steps) to 80 s (12 k-points, 17 steps) on 16 vCPUs, summing to 2.5 min.", "r²SCAN+rVV10 single point with band energies, 3 runs (76 atoms, 18 k-points): from 13 s (bands at 30 k-points) to 35 s (bands at 96 k-points) on 16 vCPUs (AMD EPYC), summing to 64 s.", "Together these used 74 vCPU-minutes."]}}